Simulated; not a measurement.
{"formula": "Ca2AlTiSi2O9F", "space_group": "P1", "property": "Bader charges", "method": {"name": "r²SCAN, with Bader's analysis of the density", "program": "our DFT code", "known_error": "In our tests on over 100 crystals, our DFT code's and VASP's mean charges of an element differed by 0.01 e in the median, and by about 0.3 e at most, in perchlorates, where our DFT code's match a calculation with all the electrons."}, "notes": ["Sites are numbered by element in the order of the structure's list, and are given only where an element's atoms differ by 0.05 e or more.", "A Bader charge is not an oxidation state: in a salt it's usually smaller, and in an alloy it also counts how the atoms share the space.", "Our own script averages the atoms' charges, and gives any maximum of the density on a bond between two like atoms of a non-metal or metalloid to those atoms.", "The remaining notes are on the crystal's structure and ground state.", "In a wide-gap oxide of Ti, V, Nb, Ta, Mo or W, the gap in r²SCAN is typically 0 to 15% below the measured edge of absorption, by our tests."], "caution": "The crystal's structure or ground state is in some doubt; see the notes after the results.", "values": {"mean_charges_e": {"Ca": 1.64, "Al": 2.61, "Ti": 2.38, "Si": 3.31, "O": -1.56, "F": -0.86}, "charges_of_unlike_sites_e": {"O1": -1.66, "O2": -1.66, "O3": -1.54, "O4": -1.52, "O5": -1.66, "O6": -1.27, "O7": -1.66, "O8": -1.52, "O9": -1.54}, "mean_basin_volumes_Å3": {"Ca": 11.8, "Al": 3.1, "Ti": 6.8, "Si": 2.8, "O": 14.3, "F": 11.5}}, "structure": {"cell": {"a": 5.358, "b": 5.423, "c": 7.043, "alpha": 104.78, "beta": 104.12, "gamma": 105.8}, "sites": [["Ca", "1a", 0, 0, 0], ["Ca", "1a", 0.3387, 0.6746, 0.5297], ["Al", "1a", 0.6697, 0.3357, 0.7703], ["Ti", "1a", 0.6754, 0.3291, 0.2452], ["Si", "1a", 0.3473, 0.6474, 0.0104], ["Si", "1a", 0.9886, 0.0255, 0.5226], ["O", "1a", 0.0405, 0.5762, 0.8498], ["O", "1a", 0.2966, 0.0979, 0.6802], ["O", "1a", 0.3574, 0.4466, 0.1506], ["O", "1a", 0.4187, 0.9559, 0.1724], ["O", "1a", 0.5619, 0.6423, 0.8804], ["O", "1a", 0.7423, 0.2687, 0.0132], ["O", "1a", 0.772, 0.0322, 0.6495], ["O", "1a", 0.9148, 0.7136, 0.3686], ["O", "1a", 0.983, 0.2259, 0.3832], ["F", "1a", 0.5948, 0.4032, 0.5255]], "relaxed_in": "r²SCAN", "starting_structure": "a calculated one from the Materials Project"}, "ground_state": {"method": "r²SCAN", "program": "our DFT code", "energy_above_hull_meV_per_atom": 0, "magnetic_order": "none"}, "notes_on_the_results": {"notes": ["The remaining notes are on the crystal's structure and ground state.", "Learned potentials relaxed some other structures of this formula and put them higher, and DFT didn't calculate them, so one may still be lower."]}, "run_times": {"this_property": ["Our DFT code, r²SCAN single point with Bader charges (16 atoms, 245 k-points): 19 s on 16 vCPUs (AMD EPYC)."]}}